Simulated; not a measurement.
{"reaction": "PdCp(allyl) + HF → PdCpF + propene", "what": "Exchange of allyl in (allyl)(cyclopentadienyl)palladium with HF, in the gas", "ligands": {"Cp": "cyclopentadienyl", "allyl": "allyl"}, "about": "Each species is calculated as one uncharged molecule in vacuum, in its lowest form found, whatever its form in a real solid, liquid or vapour. Molecules are chosen to fill series, and some have never been made.", "series": ["Exchange of allyl in PdCp(allyl) with a co-reactant, in the gas"], "method": {"program": "The DFT code, in Gaussian basis sets, with all electrons and scalar relativity (X2C).", "structures": "Shapes, conformers and spins were searched with the learned potential OrbMol-v2. The lowest few of each spin were then relaxed in PBE0-D3(BJ), which also gave the harmonic vibrations. That used x2c-TZVPPall on C and H, and the energies' basis on other atoms.", "energies": "Single points on those structures, each with a search for lower electronic states, in x2c-TZVPPall (quadruple zeta from K on) with added diffuse functions, and with no counterpoise correction. Open shells are unrestricted, and so is a singlet where that lowers it. Each species has the spin that is lowest in ωB97M-V, which is the main method. ωB97M(2) is a double hybrid. Its second-order term can fail badly for a partly filled d shell, above all in the first row.", "CCSD(T)": "On restricted Hartree–Fock orbitals, in x2c-TZVPPall, plus MP2's change on going to x2c-QZVPPall with added diffuse functions. Hf to Hg instead have cc-pwCVTZ-PP and cc-pwCVQZ-PP, with core potentials. The valence is correlated, with any shells just under it, and the rest is frozen. It isn't extrapolated to a complete basis.", "thermal_terms": "An ideal gas at 1 bar, of rigid rotors with PBE0-D3(BJ)'s unscaled harmonic vibrations. The entropy of modes under about 100 cm⁻¹ is damped by Grimme's formula. Only one conformer counts, so entropies and free energies of floppy molecules are rough. All the methods share these terms, and the spin–orbit shift.", "charges_and_bond_orders": "Intrinsic charges and spin populations come from the DFT code's own form of intrinsic atomic orbitals, and bond orders are Wiberg–Mayer indices in similar orbitals.", "spin_orbit_coupling": "Its shift is that of self-consistent two-component PBE0, in a triple-zeta basis with spin–orbit core potentials on heavy atoms. A light degenerate radical has its first-order lowering instead, and a free F, Cl or Br atom has its hydride's shift plus that lowering (an atom's from the DFT code's built-in PBE atom)."}, "check_against_measurements": "This reaction counts as unchecked, as the check had too few cases like it. On 30 measured exchange enthalpies (nearly all the mean, per ligand, of replacing all of a centre's halides, methyls or hydrides with HF or water), ωB97M-V is off by a mean of 5 kJ/mol (11%), and passes the marks that were set beforehand.", "check_of_the_search": "Of 139 random reactions that were searched again, with 2.5 times the effort and other random starts, 0 of 263 species and 2 of 32 saddles came out over 4 kJ/mol lower. The largest fall in a barrier was 41 kJ/mol (13%). The reaction enthalpies moved by a mean of 0.1 kJ/mol (0.04%). That leaves out 1 whose repeat hadn't ended.", "doubts": ["Some of these results are doubtful; see the notes after them."], "products_less_reactants": {"enthalpy_at_298_K_kJ_per_mol": {"ωB97M-V": 126.5, "PBE0-D3(BJ)": 130.9, "r²SCAN-D4": 121.4, "ωB97M(2)": 156.3, "CCSD(T)": 161.6}, "agreement": "The 5 values agree on its sign. They span 40 kJ/mol, or 32% of ωB97M-V's.", "its_parts_kJ_per_mol": {"ωB97M-V electronic energy": 126.5, "spin–orbit shift": -1.1, "PBE0-D3(BJ) zero-point energy": 1.9, "heating to 298 K": -0.7}, "PBE0-D3(BJ)_entropy_at_298_K_J_per_mol_K": 75, "ωB97M-V_Gibbs_energy_at_1_bar_kJ_per_mol": {"298 K": 104, "500 K": 90, "700 K": 76}, "D3(BJ)_dispersion's_part_of_PBE0's_value_kJ_per_mol": 10.6}, "barrier": {"path": "One step, in the reactant's spin, in which one molecule of the co-reactant binds to the centre, and passes a hydrogen to the leaving ligand's donor atom. No other mechanism was searched, and one may be faster. No saddle in the product's spin was searched, nor the crossing to it, so the real rate may be higher or lower by powers of ten. Any complex of the two reactants isn't calculated here. Where a Lewis acid meets a base such as NH3 or H2O, the barrier from their complex can be higher by 100 kJ/mol or more.", "search": "It's the lowest found in 24 tries with the learned potential OrbMol-v2, refined in PBE0-D3(BJ). Only the potential's own saddle, which lies close by, was followed downhill to both sides.", "check_against_measurements": "This kind of step is unchecked, as the check had no such case. A check on 9 measured activation energies (of β-hydride elimination from alkyls of B, Al and Ga, and of the decay of SiH4, Si2H6 and GeH4) missed its marks, as only 5 gave a saddle in PBE0. With ωB97M-V added for such saddles, 9 of the same cases give one, and ωB97M-V is off by a mean of 10 kJ/mol (6.3%), and most on Si2H6, whose saddle lies under its products. Its changes between like molecules are 83% off, and too few are clear for a verdict.", "notes": ["The saddle is a singlet, and leads to products of that spin or to their complex. Reaching the triplet product needs a change of spin, and a saddle in that spin may lie lower.", "In enthalpy the saddle lies below the separate products, so parting those takes more than this barrier."], "from_the_separate_reactants_to_the_saddle_without_tunnelling": {"enthalpy_at_298_K_kJ_per_mol": {"ωB97M-V": 82.9, "PBE0-D3(BJ)": 76.0, "r²SCAN-D4": 58.3, "ωB97M(2)": 97.5, "CCSD(T)": 104.3}, "agreement": "The 5 values agree on its sign. They span 46 kJ/mol, or 55% of ωB97M-V's.", "its_parts_kJ_per_mol": {"ωB97M-V electronic energy": 92.8, "spin–orbit shift": -0.4, "PBE0-D3(BJ) zero-point energy": -5.4, "heating to 298 K": -4.1}, "PBE0-D3(BJ)_entropy_at_298_K_J_per_mol_K": -135, "ωB97M-V_Gibbs_energy_at_1_bar_kJ_per_mol": {"298 K": 123, "500 K": 152, "700 K": 180}, "D3(BJ)_dispersion's_part_of_PBE0's_value_kJ_per_mol": -5.6}, "saddle_in_PBE0-D3(BJ)": {"imaginary_wavenumber_cm⁻¹": 978, "breaking": [{"bond": "F–H", "length_Å": 1.14, "order": 0.39}, {"bond": "Pd–C", "length_Å": 3.308, "order": 0.08}], "forming": [{"bond": "C–H", "length_Å": 1.399, "order": 0.39}, {"bond": "Pd–F", "length_Å": 2.107, "order": 0.23}], "moving_hydrogen's_intrinsic_charge_e": 0.36, "centre's_intrinsic_charge_e": 0.76, "atoms_Å": "Pd 0.000 0.000 0.000; C -2.174 -0.330 -0.576; C -1.668 -1.274 0.378; C -0.822 -2.223 -0.321; C -0.646 -1.740 -1.599; C -1.447 -0.537 -1.748; H -2.893 0.450 -0.386; H -2.040 -1.401 1.384; H -0.351 -3.089 0.118; H -0.003 -2.154 -2.361; H -1.514 0.053 -2.650; C 2.742 1.142 1.456; C 1.753 0.236 1.846; C 0.382 0.532 2.009; H 2.584 2.193 1.681; H 3.772 0.807 1.451; H 2.036 -0.810 1.944; H 0.106 1.577 2.131; H -0.201 -0.155 2.612; F 1.585 1.154 -0.771; H 2.271 1.177 0.139"}}, "rates": {"method": "Transition-state theory for this one path, with no tunnelling or recrossing, for a free precursor molecule in 100 Pa of the co-reactant. It's capped where the step or its reverse would outrun the collisions of hard spheres 5 Å across. Where the two bind by over about 90 kJ/mol, most of the precursor can be held as their complex, and reacts more slowly than this. No saddle in the product's spin was searched, nor the crossing to it, so the real rate may be higher or lower by powers of ten. It's the forward rate alone, in the high-pressure limit, so a small molecule at a reactor's pressure can be far slower, and a surface far faster. The rates aren't checked against measurements, and an error of 10 kJ/mol changes one 8-fold at 300 °C. The methods share their entropies, whose error can be tenfold too, and isn't in the spread.", "200 °C": {"log10_of_the_rate_per_s": {"ωB97M-V": -6.3, "PBE0-D3(BJ)": -5.5, "r²SCAN-D4": -3.6, "ωB97M(2)": -7.9, "CCSD(T)": -8.7}, "spread_across_methods_in_powers_of_ten": 5.1, "in_ωB97M-V": {"set_by": "the saddle", "ΔH_kJ_per_mol": 82, "log10_of_the_prefactor_of_exp(−ΔH/RT)_per_s": 2.8}}, "300 °C": {"log10_of_the_rate_per_s": {"ωB97M-V": -4.7, "PBE0-D3(BJ)": -4.1, "r²SCAN-D4": -2.4, "ωB97M(2)": -6.0, "CCSD(T)": -6.6}, "spread_across_methods_in_powers_of_ten": 4.2, "in_ωB97M-V": {"set_by": "the saddle", "ΔH_kJ_per_mol": 83, "log10_of_the_prefactor_of_exp(−ΔH/RT)_per_s": 2.8}}, "400 °C": {"log10_of_the_rate_per_s": {"ωB97M-V": -3.5, "PBE0-D3(BJ)": -3.0, "r²SCAN-D4": -1.6, "ωB97M(2)": -4.7, "CCSD(T)": -5.2}, "spread_across_methods_in_powers_of_ten": 3.6, "in_ωB97M-V": {"set_by": "the saddle", "ΔH_kJ_per_mol": 83, "log10_of_the_prefactor_of_exp(−ΔH/RT)_per_s": 2.9}}}, "species": [{"species": "PdCp(allyl)", "name": "(allyl)(cyclopentadienyl)palladium", "formula": "C8H10Pd", "spin": "singlet", "spins_tried": ["singlet", "triplet"], "starts_relaxed": {"by the learned potential": 38, "by DFT, until clearly higher": 3}, "in_PBE0-D3(BJ)": {"bonds_to_the_centre": [{"ligand": "Cp", "count": 1, "binds": "by 5 of its 5 possible donor atoms", "distances_Å": {"Pd–C": [2.273, 2.274, 2.287, 2.411, 2.414]}, "sum_of_those_bonds'_orders": 0.74, "ligand's_intrinsic_charge_e": -0.51}, {"ligand": "allyl", "count": 1, "binds": "by 3 of its 3 possible donor atoms", "distances_Å": {"Pd–C": [2.066, 2.117, 2.117]}, "sum_of_those_bonds'_orders": 1.34, "ligand's_intrinsic_charge_e": -0.2}], "angles_degrees": {"Cp–Pd–allyl": [175]}, "centre's_charge_e": {"intrinsic": 0.72, "Bader": 0.37}, "dipole_moment_D": 1.22, "highest_filled_level_eV": -5.47, "orbital_gap_eV": 4.35, "zero_point_energy_kJ_per_mol": 405.0, "entropy_at_298_K_J_per_mol_K": 392, "strongest_harmonic_infrared_bands_[cm⁻¹,km/mol]": [[283, 16], [567, 17], [784, 95], [1040, 33], [1399, 22]], "atoms_Å": "Pd 0.000 0.000 0.000; C -2.077 -0.311 -0.872; C -1.760 -1.613 -0.356; C -0.640 -2.080 -1.038; C -0.251 -1.075 -1.988; C -1.200 -0.026 -1.947; H -2.914 0.297 -0.563; H -2.281 -2.114 0.445; H -0.127 -3.014 -0.868; H 0.566 -1.159 -2.688; H -1.220 0.848 -2.577; C 1.998 0.525 0.461; C 1.187 0.497 1.616; C 0.067 1.357 1.624; H 2.177 1.463 -0.053; H 2.764 -0.231 0.332; H 1.295 -0.287 2.357; H 0.136 2.342 1.174; H -0.678 1.251 2.403"}}, {"species": "HF", "name": "hydrogen fluoride", "formula": "HF", "smiles": "F", "spin": "singlet"}, {"species": "PdCpF", "name": "(cyclopentadienyl)fluoropalladium", "formula": "C5H5FPd", "spin": "triplet", "⟨S²⟩_in_ωB97M-V": 2.007, "spins_tried": ["singlet", "triplet"], "electronic_energies_of_other_low_spins_over_this_one_kJ_per_mol": {"singlet": {"ωB97M-V": 12.3, "PBE0-D3(BJ)": 19.4, "r²SCAN-D4": 22.7, "ωB97M(2)": 4.4}}, "starts_relaxed": {"by the learned potential": 50, "by DFT, until clearly higher": 2}, "in_PBE0-D3(BJ)": {"bonds_to_the_centre": [{"ligand": "Cp", "count": 1, "binds": "by 5 of its 5 possible donor atoms", "distances_Å": {"Pd–C": [2.241, 2.27, 2.282, 2.335, 2.342]}, "sum_of_those_bonds'_orders": 1.27, "ligand's_intrinsic_charge_e": -0.22}, {"ligand": "F", "count": 1, "distances_Å": {"Pd–F": 1.934}, "bond_order": 0.5, "relaxed_force_constant_N_per_m": 287, "ligand's_intrinsic_charge_e": -0.67}], "angles_degrees": {"Cp–Pd–F": [157]}, "centre's_charge_e": {"intrinsic": 0.88, "Bader": 0.71}, "centre's_intrinsic_spin_population": 1.12, "dipole_moment_D": 5.1, "highest_filled_level_eV": -6.38, "orbital_gap_eV": 3.18, "zero_point_energy_kJ_per_mol": 222.4, "entropy_at_298_K_J_per_mol_K": 376, "strongest_harmonic_infrared_bands_[cm⁻¹,km/mol]": [[552, 138], [791, 80], [823, 21], [1031, 31], [1467, 7]], "atoms_Å": "Pd 0.000 0.000 0.000; C -1.911 -1.225 0.009; C -1.232 -1.421 -1.219; C -1.226 -0.184 -1.916; C -1.906 0.774 -1.118; C -2.330 0.132 0.070; H -2.082 -1.974 0.766; H -0.808 -2.349 -1.569; H -0.777 -0.002 -2.880; H -2.045 1.816 -1.361; H -2.851 0.598 0.891; F 1.322 1.056 0.937"}}, {"species": "propene", "name": "propene", "formula": "C3H6", "smiles": "C=CC", "spin": "singlet"}], "notes_on_the_results": {"doubts": ["ωB97M-V's reaction energy is 35 kJ/mol below CCSD(T)'s 162 (both electronic), so the main value is unsure.", "In ωB97M-V the singlet of PdCpF is only 12 kJ/mol higher, which is too little to be sure of its spin."]}, "run_times": ["search over shapes, conformers and spins, with the learned potential OrbMol-v2, 4 runs (2 to 19 atoms): 10 to 121 s each on 4 vCPUs (AMD EPYC).", "PBE0-D3(BJ) relaxations and vibrations, in the DFT code, 2 runs (12 to 19 atoms): 261 to 359 s each on 8 vCPUs (AMD EPYC).", "single points in four functionals, with PBE0's charges and bond orders, in the DFT code, 4 runs (12 to 21 atoms): 108 to 687 s each on 8 vCPUs (AMD EPYC).", "PBE0-D3(BJ) relaxations and vibrations, in the DFT code, 2 runs (2 to 9 atoms): 4 to 12 s each on 4 vCPUs (AMD EPYC).", "single points in four functionals, with PBE0's charges and bond orders, in the DFT code, 2 runs (2 to 9 atoms): 9 to 27 s each on 4 vCPUs (AMD EPYC).", "PBE0 single points without and with spin–orbit coupling, in the DFT code, 2 runs (19 to 21 atoms): 12 to 37 s each on 8 vCPUs (AMD EPYC).", "CCSD(T) in a triple-zeta basis, and MP2 in a quadruple-zeta one, in the DFT code (19 atoms): 344 s on 32 vCPUs (AMD EPYC).", "PBE0 single points without and with spin–orbit coupling, in the DFT code, 3 runs (2 to 12 atoms): 3 to 87 s each on 4 vCPUs (AMD EPYC).", "CCSD(T) in a triple-zeta basis, and MP2 in a quadruple-zeta one, in the DFT code (2 atoms): 3 s on 4 vCPUs (AMD EPYC).", "CCSD(T) in a triple-zeta basis, and MP2 in a quadruple-zeta one, in the DFT code (12 atoms): 1,039 s on 16 vCPUs (AMD EPYC).", "CCSD(T) in a triple-zeta basis, and MP2 in a quadruple-zeta one, in the DFT code (9 atoms): 7 s on 8 vCPUs (AMD EPYC).", "search for the saddle point, with the learned potential OrbMol-v2 (21 atoms): 550 s on 4 vCPUs (AMD EPYC).", "PBE0-D3(BJ) saddle search and vibrations, in the DFT code (21 atoms): 225 s on 8 vCPUs (AMD EPYC).", "CCSD(T) in a triple-zeta basis, and MP2 in a quadruple-zeta one, in the DFT code (21 atoms): 29 s on one H100."]}